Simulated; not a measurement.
{"film": "amorphous InGaZnO₄", "defect": "one H in an oxygen vacancy", "method": "Plane-wave PAW DFT in VASP 6.6.1, with the potentials In_d, Ga_d_GW, Zn, O and H, at 450 eV, in a periodic amorphous cell of about 72 metal atoms, made self-consistent at the one k-point (¼, ¼, ¼). Each run begins with a rough one in PBEsol, which in a charged cell gives a BRMIX warning, as it starts from neutral atoms. Every run is a single point at a structure that r²SCAN relaxed in our DFT code, in a cell that a learned potential had quenched. A defect's structure is a minimum from a search about one site. It needn't be the lowest there, nor its charge the stable one. The cell has one defect for about 100 O, and a uniform background cancels any charge. Its O are matched to the perfect film's by the least movement, which also names any vacant site, and a distance from the defect is from the nearest of that site and its H. r²SCAN and LAK are meta-GGAs, and HSE06 is a screened hybrid. A quadrupole coupling, as NMR sees it, is C_Q = eQV_zz/h, where V_zz is the largest principal value in size of the electric field gradient at the nucleus, with the atoms at rest and no spin. η is that tensor's asymmetry, from 0 to 1, and near 1 the sign of C_Q means little. Q is 2.85783 for ²H, −25.58 for ¹⁷O, 772 for ¹¹⁵In, 107 for ⁷¹Ga and 122 for ⁶⁷Zn, in mb (Pyykkö, Mol. Phys. 116, 1328, 2018), the last good to 8%. The cores are frozen, so their polarisation is left out. The atoms described are any H, any hydroxyl's O, the nearest metal to any H on metal and, where electrons are trapped, the nearby metal or pair of metals whose spheres gain most s electrons in r²SCAN. Beside an H, those must also match the metals that hold the electrons in our DFT code. If that leaves no O or no metal, the most changed one is added, which is that within 4 Å whose 1s level the defect moves most, up or down. In, Ga and Zn count as bonded to O within 2.65, 2.35 and 2.5 Å, and to H within 2.45, 2.2 and 2.25, and H to O within 1.3.", "film's_making": "The film is modelled by 8 cubic, periodic and stoichiometric cells of 168 atoms, with no surface and no hydrogen of their own. A learned potential cooled each from a melt, at 10 K/ps from 1,900 to 700 K, at no pressure. r²SCAN relaxed the cells to zero pressure, though a cube keeps a shear stress of about 1 GPa, and aged them: it put a vacancy (neutral, and +2) or a proton at each O, or a hydride beside each metal atom, relaxed, undid that and relaxed again, and kept any form that was over 0.04 eV lower with no O–O or metal–metal bond. A wider search can still find lower ones. A sputtered or ALD film isn't made so, and its structure may differ.", "known_errors": "Against PySCF's r²SCAN with all electrons in 11 small molecules, the gradients at In, Ga and Zn were on average 10 to 12% too small with the usual potentials, and 2 to 4% with semicore ones, which free the next s and p shells. With either they were about 4% too small at O, and 3% too large at H. In four cells of amorphous InGaZnO₄, semicore potentials raised In's by 10%, Ga's by 9% and Zn's by 4%. No value here is corrected for that. In five defects' cells with the usual potentials, a cutoff of 600 eV or four k-points moved an element's in r²SCAN by under 1% on average. No larger cell was tried, and no second code has repeated a film.", "lab_check": "Against seven measured couplings of Zn, Ga and O in crystalline oxides and hydroxides, r²SCAN's median miss was 20%, which misses our bar of 15%, LAK's 20% and HSE06's 18%. r²SCAN's were 20 to 26% too small at three Ga, 43% at the one Zn, and up to 17% too large at three O. With semicore potentials, which we tried afterwards, its median miss was 18%. We found none at In or H, or in a film.", "series": "Quadrupole couplings: single H atoms in oxygen vacancies in amorphous InGaZnO₄", "cell": {"name": "cell 1, site 97", "atoms_with_no_defect": "In24 Ga24 Zn24 O96", "side_Å": 12.93, "film's_density_g/cm³": 5.84}, "charge": "+1", "hydrogen_is": "H on metal", "metals_about_the_vacant_site_in_the_perfect_film": "InGa2Zn", "atoms_within_4_Å_of_the_defect_or_described_below,_by_their_numbers_in_this_cell,_xyz_in_Å": "the vacant site: 0.17 -0.06 -0.30; H 167: 0.00 0.00 0.00; Ga 32: 0.38 -1.46 0.97; Zn 66: -0.73 1.64 0.54; In 6: -1.22 -0.89 -2.00; Ga 30: 2.30 -0.62 -1.44; O 103: -0.70 -2.46 -0.61; O 104: 0.87 -1.38 -2.43; O 152: -1.95 0.67 1.65; O 128: 1.90 -2.05 -0.06; O 74: 2.77 0.63 -0.10; O 134: 1.23 -0.50 2.37; Ga 45: 2.05 0.94 1.60; O 90: 1.05 2.42 1.14; O 141: -3.05 -0.42 -1.07; O 146: -0.69 -2.45 2.06; O 142: -1.14 0.77 -3.25; O 148: -1.69 2.83 -0.59; Ga 28: -3.38 -0.17 0.80; Zn 57: 0.98 -3.38 -1.24; O 80: 2.73 0.65 -2.80; O 149: 1.19 3.23 -1.65", "about_this_form": ["The perfect film here is a lower form of the cell, to which the search for this defect led."], "nuclei": [{"nucleus": "²H of atom 167", "is": "an H on metal", "neighbours_(and_how_many_O_each_metal_has)": "Ga at 1.79 Å (4 O), Zn at 1.88 Å (3 O); nearest O at 2.63 and 2.64 Å", "C_Q_MHz": {"r²SCAN": 0.038, "LAK": 0.038, "HSE06": 0.04}, "η": {"r²SCAN": 0.42, "LAK": 0.42, "HSE06": 0.41}}, {"nucleus": "¹⁷O of atom 103", "is": "the most changed O within 4 Å", "neighbours_(and_how_many_O_each_metal_has)": "Zn at 2.01 Å (5 O), In at 2.08 Å (5 O), In at 2.16 Å (5 O), Ga at 2.16 Å (4 O)", "from_the_defect_Å": 2.57, "in_the_perfect_film": "Zn at 1.96 Å (5 O), In at 2.04 Å (5 O), In at 2.13 Å (6 O)", "moved_from_there_Å": 0.45, "in_the_perfect_film_in_r²SCAN": {"C_Q_MHz": 4.03, "η": 0.42}, "C_Q_MHz": {"r²SCAN": -1.94, "LAK": -1.81, "HSE06": -2.07}, "η": {"r²SCAN": 0.13, "LAK": 0.24, "HSE06": 0.06}}, {"nucleus": "⁷¹Ga of atom 32", "is": "the nearest metal to an H on metal", "neighbours": "O at 1.82, 1.90, 1.93 and 2.16 Å; H at 1.79 Å; nearest metal Zn at 2.99 Å", "from_the_defect_Å": 1.79, "in_the_perfect_film": "O at 1.80, 1.86, 1.91 and 1.92 Å; nearest metal Ga at 2.93 Å", "moved_from_there_Å": 0.13, "in_the_perfect_film_in_r²SCAN": {"C_Q_MHz": -19.8, "η": 0.62}, "C_Q_MHz": {"r²SCAN": 20.3, "LAK": 20.2, "HSE06": 21.2}, "η": {"r²SCAN": 0.7, "LAK": 0.72, "HSE06": 0.69}}], "other_atoms_within_4_Å": {"columns": "the atom (and its neighbours), its distance from the defect in Å, C_Q in MHz in the perfect film in r²SCAN, the same here in r²SCAN, LAK and HSE06, and η here in r²SCAN", "rows": ["Zn 66 (3 O and 1 H, was 4 O) 1.88 20.0 30.6 31.1 31.0 0.36", "In 6 (5 O, was 6 O) 2.35 227 328 325 345 0.20", "Ga 30 (5 O, was 6 O) 2.49 25.0 19.0 19.0 19.4 0.43", "O 104 (In2GaZn) 2.61 4.19 5.62 5.41 5.72 0.57", "O 152 (InGaZn) 2.64 4.62 4.68 4.40 4.87 0.33", "O 128 (Ga3Zn) 2.65 -3.02 -3.01 -2.86 -3.12 0.77", "O 74 (Ga3) 2.70 4.98 5.49 5.21 5.67 0.16", "O 134 (InGa2) 2.71 5.28 5.44 5.05 5.68 0.34", "Ga 45 (4 O) 2.77 12.8 14.5 14.5 15.2 0.30", "O 90 (InGaZn2) 2.88 2.60 2.74 2.59 2.85 0.24", "O 141 (In3Ga) 3.26 2.27 2.31 2.16 2.41 0.82", "O 146 (InGaZn) 3.28 5.26 4.72 -4.30 4.96 0.94", "O 142 (InGaZn) 3.33 5.35 5.23 4.83 5.48 0.32", "O 148 (InGaZn) 3.35 5.46 5.47 5.16 5.69 0.31", "Ga 28 (5 O) 3.48 -14.7 -13.3 -13.3 -13.9 0.73", "Zn 57 (5 O) 3.54 -10.3 -16.8 -17.2 -17.4 0.08", "O 80 (InGa2) 3.65 5.06 4.94 4.65 5.14 0.47", "O 149 (InGa2) 3.70 5.80 5.89 5.51 6.09 0.24"]}, "run_times": ["r²SCAN ground state, with core levels and field gradients, in VASP, 2 runs (168 atoms): 526 to 633 s each on 16 vCPUs (AMD EPYC, Intel Xeon).", "LAK ground state, with core levels and field gradients, in VASP (168 atoms): 675 s on 16 vCPUs (Intel Xeon).", "HSE06 ground state, with core levels and field gradients, in VASP (168 atoms): 2,623 s on 16 vCPUs (Intel Xeon)."]}